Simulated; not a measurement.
{"formula": "Ca2CoF7", "space_group": "Pnma", "property": "Bader charges", "method": {"name": "r²SCAN+U (U = 2.3 eV on Co), with Bader's analysis of the density", "program": "our DFT code", "known_error": "In our tests on over 100 crystals, our DFT code's and VASP's mean charges of an element differed by 0.01 e in the median, and by about 0.3 e at most, in perchlorates, where our DFT code's match a calculation with all the electrons."}, "notes": ["Sites are numbered by element in the order of the structure's list, and are given only where an element's atoms differ by 0.05 e or more.", "A Bader charge is not an oxidation state: in a salt it's usually smaller, and in an alloy it also counts how the atoms share the space.", "Our own script averages the atoms' charges, and gives any maximum of the density on a bond between two like atoms of a non-metal or metalloid to those atoms.", "The remaining notes are on the crystal's structure and ground state.", "In our tests on five chlorides and bromides, the gap in r²SCAN with a U was up to 1.5 eV too narrow. We have tested no fluoride, whose gap may be several eV too narrow.", "r²SCAN+U can choose the wrong magnetic order, or give one to a crystal that really has none."], "structure": {"cell": {"a": 7.802, "b": 7.07, "c": 9.732}, "sites": [["Ca", "4c", 0.1228, 0.25, 0.2452], ["Ca", "4c", 0.3127, 0.25, 0.8958], ["Co", "4c", 0.3218, 0.25, 0.5569], ["F", "4c", 0.0462, 0.25, 0.0121], ["F", "4c", 0.1028, 0.25, 0.6263], ["F", "4c", 0.3779, 0.25, 0.1281], ["F", "8d", 0.1152, 0.5667, 0.1953], ["F", "8d", 0.2522, 0.0667, 0.4184]], "relaxed_in": "r²SCAN+U (U = 2.3 eV on Co)", "starting_structure": "a guess, made by putting other elements into another crystal's structure, and relaxing or resizing it with learned potentials"}, "values": {"mean_charges_e": {"Ca": 1.71, "Co": 2.01, "F": -0.78}, "charges_of_unlike_sites_e": {"F1": -0.75, "F2": -0.72, "F3": -0.84, "F4": -0.77, "F5": -0.78}, "mean_basin_volumes_Å3": {"Ca": 11.8, "Co": 7.1, "F": 14.8}}, "ground_state": {"method": "r²SCAN+U", "program": "our DFT code", "energy_above_hull_meV_per_atom": 16, "magnetic_order": "antiferromagnetic"}, "run_times": {"this_property": ["Our DFT code, r²SCAN+U single point with Bader charges (40 atoms, 72 k-points, spin-polarised): 2.6 min on 16 vCPUs (AMD EPYC)."]}}